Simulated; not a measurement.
{"formula": "CuAu2InTe4", "space_group": "I-42m", "property": "Mössbauer parameters", "of": {"nucleus": "197Au"}, "method": {"name": "r²SCAN+rVV10", "program": "dft", "known_error": "Those of linear gold(I) were 11 to 38% too small, and those of square-planar gold(III) up to 1.9 mm/s off, most of all where the measured one is near zero."}, "notes": ["Spin–orbit coupling is left out, which can move the gradients at and beside Au, In and Te. In our tests it moved some heavy elements' by next to nothing, and Bi's in Bi₂Se₃ by over half."], "structure": {"cell": {"a": 6.075, "c": 12.792}, "sites": [["Cu", "2a", 0, 0, 0], ["Au", "4d", 0, 0.5, 0.25], ["In", "2b", 0, 0, 0.5], ["Te", "8i", 0.23, 0.23, 0.1236]], "relaxed_in": "r²SCAN+rVV10", "starting_structure": "a calculated one from the Alexandria database"}, "values": {"sites": {"Au": {"isomer_shift_mm_per_s": null, "quadrupole_splitting_mm_per_s": -0.47, "Vzz_1e21_V_per_m2": -4.43, "asymmetry": 0, "Vzz_axis": "along c"}}}, "ground_state": {"method": "r²SCAN+rVV10", "program": "dft", "energy_above_hull_meV_per_atom": 83, "magnetic_order": "none"}, "notes_on_the_results": {"notes": ["The parameters are for atoms at rest. Velocities are for the γ ray of 77.3 keV. The splitting has the sign of eQVzz, for the ground level's tabulated quadrupole moment Q of +547 mb (Stone, IAEA, INDC(NDS)-0833, 2021).", "At Au the isomer shift comes out as +0.62 mm/s.", "By Löwdin's projections in the DFT code, Au's d orbitals hold 9.71 electrons, and dxy + dx²−y² − (dxz + dyz)/2 − dz² is +0.03, with z along the axis of Vzz. These counts move charge from anions to cations, so they compare only between sites with like neighbours, and to about 0.03 electron. A positive imbalance makes Vzz more positive, but uneven p orbitals, which aren't counted, often outweigh it.", "The isomer shift is against a source in Pt, from the density at the nucleus by a straight line that is fitted to the measured shifts of 12 sites. It misses those by nearly a fifth of their range, so the shift isn't given as a value."]}, "run_times": {"this_property": ["r²SCAN+rVV10 single point with electric field gradients (8 atoms, 2,025 k-points): 98 s on 4 vCPUs (Intel Xeon).", "r²SCAN+rVV10 single point with electric field gradients on a coarser k-mesh as a check (8 atoms, 864 k-points): 1.7 min on 4 vCPUs (Intel Xeon).", "r²SCAN+rVV10 single point (8 atoms, 392 k-points): 47 s on 4 vCPUs (AMD EPYC).", "Together these used 16 vCPU-minutes."]}}